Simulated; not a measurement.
{"material": "amorphous Ge₁₈As₉Te₇₃", "family": "infrared chalcogenide glasses", "design": {"base": "Te", "second": "Ge", "second_percent": 18, "third": "As", "third_percent": 9, "fourth": null, "fourth_percent": 0}, "nominal_atomic_percent": {"As": 9.0, "Ge": 18.0, "Te": 73.0}, "method": "A learned potential (a NEP) cooled 6 melts of about 100 atoms (starting temperature 1200 K) at 0.7 K/ps, under 0.3 GPa, and another, PET-MAD, annealed them. r²SCAN+rVV10 then relaxed each glass's atoms and volume at 0 K. The melts were cooled under a load, which was chosen to bring six trial glasses near their measured densities. So fast a quench leaves more disorder than a real glass has, and the composition may really crystallise or unmix. VASP then calculated the cells in r²SCAN+rVV10 at one k-point, without spin. A cell counts as relaxed if no force is over 0.15 eV/Å. A learned potential proposes how the ions follow a strain or a field, and directions in which it slides are pinned. That can leave one cell's modulus a fifth too high. The moduli are Voigt's averages, an upper bound. Neighbours are counted within 0.4 Å of the sum of their covalent radii but not across four-membered rings, and their means are over the atoms. The mean bond length averages each kind of bond's median. The formation energy is from the elements' crystals and molecules, whose runs had their own cutoff and k-meshes, with no correction. The electrons' responses are plain r²SCAN's. The spectrum is of independent electrons on a finer mesh, with the empty bands raised by HSE06's shift. Tauc's line is fitted where α is 100,000 to 400,000 per cm. The index is at 1550 nm, from that spectrum alone. The index leaves out the defects' absorption, below the Tauc gap or under 0.25 eV in r²SCAN. A nearly gapless cell's index can be a fifth from the others'.", "check_against_measurements": {"summary": "Against measurements on chalcogenide films and glasses, this method's mean error, and its root-mean-square error in a change, were: density 3% low and 4% (32 cases, and 1 with no value); Young's modulus 14% low and 20% (32 cases); index 7% high and 11% (18 cases); dielectric constant κ 4% high and 24% (8 cases, and 2 with no value); Tauc gap 22% low and 29% (27 cases). Over amorphous materials of all sorts, they were 1% high and 2% for 50 bond lengths, and 1% high and 13% for 53 coordination numbers. Between like materials the Tauc gap did no better than predicting no change. There were too few cases to judge dielectric constant κ. No formation energy or thermal conductivity was compared.", "properties": {"density": {"bar": "met", "least_change_taken_as_resolved": "10%"}, "Young's modulus": {"bar": "missed, with an error in a change of 20%, against a bar of 13% and 44% for predicting no change", "least_change_taken_as_resolved": "22%"}, "refractive index": {"bar": "missed, with an error in a change of 11%, against a bar of 3.5% and 22% for predicting no change", "least_change_taken_as_resolved": "13%"}, "mean bond length": {"bar": "missed, with an error in a change of 2.7% among films, against a bar of 2% and 22% for predicting no change", "least_change_taken_as_resolved": "4%"}, "mean coordination number": {"bar": "missed, with an error in a change of 13% (15% among films), against a bar of 10% and 69% for predicting no change", "least_change_taken_as_resolved": "17%"}}, "failed": {"Tauc gap, between like materials": "an error in a change of 29%, against a bar of 9% and 24% for predicting no change"}}, "remarks": ["Tauc's line is fitted to the cells' mean r²SCAN spectrum of independent electrons, raised by that much, where α is 100,000 to 400,000 cm⁻¹."], "density_g_per_cm3": {"mean": 5.452, "standard_error": 0.014, "cells": 6}, "youngs_modulus_gpa": {"mean": 20.468, "standard_error": 0.387, "cells": 6}, "refractive_index": {"mean": 4.436, "standard_error": 0.096, "cells": 4}, "static_dielectric_constant": {"mean": 29.45, "standard_error": 2.571, "cells": 2}, "tauc_gap_ev": {"mean": 0.713, "standard_error": 0.044, "cells": 4}, "mean_coordination": {"mean": 2.561, "standard_error": 0.004, "cells": 6}, "mean_bond_length_angstrom": {"mean": 2.694, "standard_error": 0.005, "cells": 6}, "formation_energy_ev_per_atom": {"mean": 0.077, "standard_error": 0.003, "cells": 6}, "reuss_lower_bound_on_youngs_modulus_gpa": 19.176, "neighbours": {"As": {"As": {"number": 0.37, "median_distance_angstrom": 2.507}, "Ge": {"number": 0.352, "median_distance_angstrom": 2.501}, "Te": {"number": 2.278, "median_distance_angstrom": 2.649}}, "Ge": {"As": {"number": 0.176, "median_distance_angstrom": 2.501}, "Ge": {"number": 0.204, "median_distance_angstrom": 2.479}, "Te": {"number": 3.352, "median_distance_angstrom": 2.636}}, "Te": {"As": {"number": 0.281, "median_distance_angstrom": 2.649}, "Ge": {"number": 0.828, "median_distance_angstrom": 2.636}, "Te": {"number": 1.108, "median_distance_angstrom": 2.836}}}, "spectrum": {"note": "Near and below the gap it includes the defect states that so fast a quench leaves.", "photon_energy_ev": [0.2, 0.7, 1.2, 1.7, 2.2, 2.7, 3.2, 3.7], "epsilon_2": [0.0, 2.308, 7.07, 13.638, 16.938, 16.754, 14.615, 12.221]}, "notes_on_the_results": {"remarks": ["Cell 1 gave no response to a field. Its Born charges missed their sum rule by over 0.1 e an atom, as a stalled run's can, and it is left out.", "Cell 3 gave no response to a field. The electrons didn't reach self-consistency.", "HSE06's highest filled and lowest empty levels at Γ, which may be a defect's, lie 0.63, 0.81, 0.51, 0.92 eV apart in the cells. It puts the six levels on each side of the gap 0.33 eV further apart, on average, than r²SCAN does.", "The cells' own indices are 4.530, 4.512, 4.553, 4.147, and those cells' mean density is 5.455 g/cm³.", "These cells' mean spectrum absorbs at the index's wavelength (α is about 30,000 cm⁻¹), so that figure is the real part."]}, "run_times": ["melt and quench on a learned NEP in LAMMPS, and an anneal on PET-MAD-S 1.6, 6 runs (97 to 102 atoms): 706 to 1,579 s each on 4 vCPUs (AMD EPYC, Intel Xeon).", "r²SCAN+rVV10 relaxation in VASP, 6 runs (97 to 102 atoms): 1,067 to 2,836 s each on 16 vCPUs (AMD EPYC, Intel Xeon).", "r²SCAN response to a field in VASP, 3 runs (97 to 102 atoms): 2,185 to 7,547 s each on 16 vCPUs (AMD EPYC, Intel Xeon).", "r²SCAN+rVV10 elastic constants in VASP, 6 runs (97 to 102 atoms): 783 to 1,261 s each on 16 vCPUs (AMD EPYC, Intel Xeon).", "HSE06 levels in VASP, 4 runs (97 to 102 atoms): 203 to 352 s each on 16 vCPUs (AMD EPYC, Intel Xeon).", "r²SCAN optical spectrum in VASP, 4 runs (97 to 102 atoms): 565 to 799 s each on 16 vCPUs (AMD EPYC, Intel Xeon).", "r²SCAN+rVV10 force constants in VASP, 2 runs (102 atoms): 813 to 1,232 s each on 16 vCPUs (AMD EPYC).", "r²SCAN response to a field in VASP, with no result: 8,892 s on 16 vCPUs (AMD EPYC)."]}